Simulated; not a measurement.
{"formula": "LuNiC2", "space_group": "Amm2", "property": "relaxed structure and ground state", "method": {"name": "optB88-vdW", "program": "VASP 6.6.1", "in_general": "The crystal is relaxed with density functional theory in VASP, a plane-wave PAW code, using optB88-vdW, a nonlocal van der Waals functional, with spin. DFT starts from a learned potential's guess (PET-MAD or PET-OMat) where that lies near the starting structure, and from the starting structure too where the guess goes far. A few collinear magnetic orders are tried wherever a moment survives, and the relaxation keeps the starting symmetry unless such an order lowers it. All this is at 0 K, for perfectly ordered crystals, without zero-point energy, spin–orbit coupling or a Hubbard U. VASP gives the energies, forces and stresses, and our own optimiser moves the atoms and the cell, with the stress corrected for the finite cutoff."}, "values": {"volume_Å3_per_atom": 11.56, "density_g_per_cm3": 9.25, "formation_energy_eV_per_atom": -0.378, "band_gap_eV": 0.0, "magnetic_order": "none"}, "structure": {"cell": {"a": 3.456, "b": 4.481, "c": 5.972}, "sites": [["Lu", "2a", 0, 0, 0], ["Ni", "2b", 0.5, 0, 0.3885], ["C", "4e", 0.5, 0.1532, 0.6992]], "relaxed_in": "optB88-vdW", "starting_structure": "a calculated one from the Materials Project", "before_relaxation": {"space_group": "Amm2", "cell": {"a": 3.448, "b": 4.457, "c": 5.914}, "sites": [["Lu", "2a", 0, 0, 0], ["Ni", "2b", 0.5, 0, 0.3907], ["C", "4e", 0.5, 0.1541, 0.7007]]}}, "notes_on_the_results": {"notes": ["Relaxed LuNiC₂: space group Amm2, 4 atoms in the primitive cell, 11.56 Å³ per atom, 9.25 g/cm³", "Neighbours: Lu has 8 C (4 at 2.59 and 4 at 2.61 Å) and 6 Ni (2 at 2.89 and 4 at 2.91 Å). Ni has 4 C (2 at 1.92 and 2 at 1.98 Å) and 6 Lu (2 at 2.89 and 4 at 2.91 Å). C has 1 C at 1.37 Å, 2 Ni at 1.92 and 1.98 Å and 4 Lu (2 at 2.59 and 2 at 2.61 Å). The shortest Lu–Lu distance is 3.46 Å and Ni–Ni 3.46 Å.", "Formation energy: −0.378 eV per atom, from hcp Lu (space group P6_3/mmc), ferromagnetic fcc Ni (space group Fm-3m) and graphite (space group P6_3/mmc).", "Magnetism: no moments. No lower state came from starting with parallel spins.", "Band gap (optB88-vdW): none, so it is a metal. The density of states at the Fermi level, averaged over about 0.1 eV, is 0.27 per eV per atom."]}, "run_times": {"this_calculation": ["VASP, optB88-vdW single point, 4 runs (4 atoms, light settings): from 27 s (90 k-points, spin-polarised) to 55 s (490 k-points, spin-polarised) on 16 vCPUs, summing to 2.5 min.", "The learned potential PET-OMat, finite-difference Hessian to precondition DFT's relaxation, 2 runs (4 atoms): 11 to 12 s each on 4 vCPUs (AMD EPYC).", "VASP, optB88-vdW relaxation, 2 runs (4 atoms): 98 s (448 k-points, 3 steps) and 12 min (2,352 k-points, 6 steps) on 16 vCPUs (Intel Xeon).", "VASP, optB88-vdW single point with band energies (4 atoms, 972 k-points, bands at 386 k-points): 65 s on 16 vCPUs (AMD EPYC).", "Together these used 4.5 vCPU-hours."]}}